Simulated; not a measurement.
{"film": "Co", "face": "Co(0001)", "precursor": "Co(iPr-amd)2", "co_reactants": ["(CH3)2NNH2"], "abbreviations": {"HiPr-amd": "N,N'-diisopropylacetamidine, C8H18N2", "iPr-amd": "N,N'-diisopropylacetamidinate, C8H17N2"}, "about": "A calculated cycle of thermal atomic layer deposition (ALD), in growth on one face of the film itself, so it says nothing of nucleation on another material. Its values are calculated, and use a measurement only where they say so. The precursor and the process may never have been tried, and volatility wasn't calculated. * marks an adsorbed species, (g) a gas and (s) a solid. Formulas show which atoms are joined, and no multiple bonds.", "caveat": "In rev-vdW-DF2's tests of this slab with Cl, CO and an adatom, a finer k-mesh than the energies' moved an energy of adsorption by up to 0.02 eV (1.2%), a wider cell (where the site was the same) by 0.01 eV (0.7%), and more held layers by 0.02 eV (0.9%), where the percentages are of those energies' mean size. r²SCAN+rVV10 makes the clean slab a stronger magnet than rev-vdW-DF2 does (1.80 μB an atom against 1.67), and can stand apart on it: counted from CH₄ and H₂, it puts a C atom 0.67 eV higher, against at most 0.13 on the pure metals without spin.", "series": ["Thermal ALD on Co(0001) with (CH3)2NNH2, in which the metal's precursor changes", "Thermal ALD on Co(0001) from Co(iPr-amd)2, in which the co-reactant changes", "Thermal ALD from Co(iPr-amd)2 and (CH3)2NNH2, in which the film or its face changes"], "conditions": "Co(iPr-amd)2 at 10 Pa for 2 s, then (CH3)2NNH2 at 100 Pa for 10 s, each followed by 5 s in vacuum.", "method": {"slab": "The slab was cut from the crystal at rev-vdW-DF2's lattice (a = 2.478, c = 4.003 Å), and is 6.0 Å thick, with its lowest 50% of atoms held. It's a magnet in rev-vdW-DF2, with up to 1.7 μB on an atom, and the learned potentials that proposed its structures take no spin.", "dft": "Plane-wave PAW DFT in our DFT code. Each adsorbed fragment and each step was calculated alone on a slab about 11 to 14 Å wide. Learned potentials proposed poses and paths, and rev-vdW-DF2 gave the structures and the adsorbates' harmonic vibrations. r²SCAN+rVV10, optB88-vdW and RPBE are single points on those. optB88-vdW is close kin to rev-vdW-DF2, so their agreement shows little. RPBE has no dispersion, and can leave a molecule unbound on those structures, which acts as a false barrier to its landing, so its kinetics means little for bulky precursors.", "network": "The steps were listed by rule: the loss of each ligand, the scissions of small fragments, chosen transfers of H and of ligands, and the ways to volatile products. A step outside that list may be faster. A metal complex or silane that any of our cycles doses is taken only in the pose in which it lands, even where a step makes it on the face. Some have a form that is lower by 0.2 to about 2 eV, so such a step can be far too slow. A larger ligand breaks down only by the one or two routes that a rough search with the learned potential PET-MAD found easiest, and takes H in one order. That choice matters: for one Ru precursor, adding other cycles' carbon fragments cut the growth 7 to 600 times, and the precursor's own deposition thousands of times.", "rates": "Harmonic transition-state theory, on the adsorbates' own modes less a saddle's lowest, with those under 50 cm⁻¹ raised to that, and ideal gases with their full entropy. There's no tunnelling, and equivalent paths count once. Diffusion and a molecule's landing in its adsorbed state are assumed to have no barrier. An atom joins or leaves a solid, with no barrier, as a bare adatom. On a flat face a lone one usually lies well above the solid, so the last ligand may leave more easily at a real step or island. A metal atom can also do so with one of the face's O, as at a kink, and in a further run with one halogen. Either can give etching, which may or may not be real. Where DFT's layers of a compound film's own elements, or of Al or Zn, gather into islands, atoms also pass straight between those and the solids, which can speed etching as well as growth, though a step's values are a lone adatom's. Other atoms first have to leave theirs.", "simulation": "Our own mean-field rate equations, with 15 sites a nm² and nothing fitted to measurements, ran from the clean face for up to 100 cycles. Residues can go on building up for thousands, so even a growth that isn't marked as still changing may later fall, or stop. By-products never return, one with a metal, Si or B but no C or H leaves no faster than its vapour pressure in that functional allows (where it isn't also a reactant, and the calculated solids and 100 Pa of O2 can make it up; RPBE's is often many powers of ten above the others', and can give false etching), and the face keeps its structure. In a cycle, residues stay on top and block the face, and a solid that their chemical potentials favour is only noted. The precursor was also run by itself, on the steps that all its cycles on this face share, and once more with its metal's carbides, nitrides, oxides and phosphides free to grow and one atomic layer of the film within reach. Any carbon of its own can also become graphite, with no barrier, in a third such run, and in no other. In those three its own O, and its N except on a nitride, are crowded as its other fragments are. No other solid has a surface of its own, so the model can miss the growth of an oxide that ends a real window. The cycles ended sooner only where they repeated exactly, or were very slow to integrate. Any others are marked as still changing if their deposit varied by over 5% plus 0.005 atoms a nm² in the last 30, unless they swing. A swing's mean can depend on the time steps. Bare foreign adatoms that are under 1e-20 a site name no solid, unless the face also holds islands of them, or bare carbon chains.", "crowding": "A fragment's binding weakens as in DFT's layers of it, or of one with the same two or more atoms other than H, and steeply beyond the densest, which a small cell can make too sharp for a large ligand. Any other, and NH3, is raised by the layer's spreading pressure times its van der Waals footprint, and if it's volatile by at most its binding. Any attraction in DFT's layers is left out, unless single atoms gather into islands. A gas with a calculated vapour pressure counts as volatile above 1e-4 Pa, a sharp switch that can itself start or stop the growth. Only this cycle's own layers lend their curves, so another cycle on this face may crowd the same fragment differently. A molecule that may lie on top of the layer takes almost no room, so one that evaporates slowly can pile up past a layer. A metal complex's saddle is raised as its reactants are, and any other by the mean of its two sides. There are no hydrogen bonds between unlike species, so NH3 and H2O are hindered too much. In 5678 of our rev-vdW-DF2 calculations of a fragment or a saddle in a layer of another, made after this rule was chosen, the mean rise was 0.52 eV, and 0.80 eV by this rule, whose mean error was 0.50 eV (77% of the rises' mean size). 40% of those layers were of O, CO, Cl or F, and 75% on pure metals. A full layer can jam, since a step's products need their whole size in it, which can give a false lack of growth. Growth can be very sensitive to those sizes: making one residue 7% smaller cut one cycle's a hundredfold, and giving fragments that differ only in H their own sizes, in place of one, moved some onsets by over 200 K, in several functionals alike. The model also assumes that H crowds only H, that bare metal atoms crowd only each other, that a co-reactant's own O, N, halogen, Si, B, Al or Zn species crowd only each other (but for O beside a halide or oxide precursor), and that all the rest crowd each other. In DFT's layers those groups do crowd each other. The assumption stands in for a real layer's defects and for reactions on top of it, so the groups' amounts can add up to more than a real face holds. One further run has a single group. Where a layer was calculated in two cells, and its lone fragment binds more strongly in the wider one than in the narrower, that gain is left out, as is any smaller repulsion."}, "checks_against_measurements": ["This model missed our pass mark against published processes (70% of each outcome right, and temperatures within 50 K, better than guessing their median and 75% in order). So did an earlier version, whose cases guided its changes. It ran at its own doses, on flat faces, and is fitted to no case, but wasn't built blind to any. Growth counted, self-limited or not, at any temperature that the paper tried, unless one foreign solid stayed favoured. The figures are rev-vdW-DF2's. Its new cases are too few for a pass. Of 6 processes that grew the metal, it grew it in 3, but all of those are just old cases with one more dose. In 6 that grew an oxide or a nitride, it grew no metal, but nothing else either. For 7 precursors, its temperatures of decomposition were a mean 219 K from the published ones (42% of the absolute temperature; +162 K with its sign), or 120 K (23%; +40 K) if their carbon can become graphite, against 85 K for guessing their median. Many of the published ones are only upper bounds, and one is disputed. On the old cases, which are no test of the changes, it grew the metal in 19 of the 24 that did (RPBE in 4, and rev-vdW-DF2 in 2 if every adsorbate crowds every other), and wrongly in 3 of the 11 that didn't. It was off by 78 K (16%; +58 K) in 18 lowest reported temperatures of growth, against 47 K for guessing, and by 267 K (50%; +255 K) in 8 of decomposition, or 126 K (24%; +37 K) with graphite, against 86 K. Temperatures outside 50 to 650 °C count as those ends, and without graphite 9 of the 15 precursors didn't decompose below 650 °C. Most of the processes that grew the metal burn the ligands of Ru, Rh or Ir, and none confirms the model's growth from a chloride, or of a silicide or an aluminide.", "The model also missed our pass mark on published processes for Co, Cu, Ni, Pt, W and four nitrides, with no silicide or aluminide among them. They were listed beforehand, but the model was then changed after runs on closely related cycles, and a few weren't calculated. In rev-vdW-DF2 it grew the metal in 13 of 15 that did (7 if every adsorbate crowds every other, and 4 in RPBE), though two of those were only a Cu precursor's own decomposition. The count stayed at 13 until more of nitrogen's steps were added, which made it 14, but that came after these results had been seen, so the gain is no test. It grew the metal in just 2 of 12 more that had been set aside as poorer tests. It grew a conducting nitride in 2 of 10 that did, and only from 450 °C. Of 28 that gave an oxide, another nitride or nothing, it wrongly grew the conductor in 11 (4 with that crowding), and nothing in 14. With O₂ or O₃ as the only co-reactant, all 12 processes of Co, Cu, Ni and W really gave oxides, but it gave the metal in 7. It was off by a mean 122 K (23% of the absolute temperature; +89 K with its sign) in 11 lowest reported temperatures of growth, most of all on the nitrides, against 79 K for guessing their median. In 11 temperatures of decomposition, many only bounds and none on Cu or Ni, it was off by 264 K (51%; +264 K), or 135 K (26%; +84 K) with graphite, against 66 K. Those figures count as 650 °C the 2 that didn't grow below that, and the 7 that didn't decompose (1 with graphite).", "Against the tabulated enthalpies of 26 whole reactions of 12 precursors (halides, carbonyls and RuO₄), for each molecule of precursor, the mean absolute error was 1.57 eV (47% of the mean size) in rev-vdW-DF2, 1.59 (47%) in r²SCAN+rVV10, 1.94 (57%) in optB88-vdW and 1.76 (52%) in RPBE. Every one was too far uphill in every method, so the methods' spread doesn't show this error. VASP repeated three of them in all but RPBE, and was a further 0.05 to 0.36 eV uphill (2% to 13% of the error). In rev-vdW-DF2, 93 differences between them of over 0.3 eV (5.1 on average) were 15% off, and 95% had the right sign. So rev-vdW-DF2 missed our pass mark (0.5 eV and 15%). For 3 that burn two precursors' ligands, the mean absolute error was 5.53 eV (8.9% of the mean size) in rev-vdW-DF2, 4.46 (7.1%) in r²SCAN+rVV10, 5.67 (9.1%) in optB88-vdW and 4.88 (7.8%) in RPBE. So rev-vdW-DF2 missed our pass mark (the same).", "Against 15 barriers of small molecules on Ru, Rh, Ir and NiAl, derived from measurements (three are those of functionals that match molecular beams, one of them RPBE), the mean absolute error was 0.41 eV (46% of the mean size) in rev-vdW-DF2, 0.50 (55%) in r²SCAN+rVV10, 0.35 (39%) in optB88-vdW and 0.16 (18%) in RPBE. On average rev-vdW-DF2 put the 7 from the gas 0.56 eV (77%) too low, the 5 splittings on the surface 0.29 eV (31%) too low and the 3 recombinations 0.28 eV (22%) too high. In rev-vdW-DF2, 29 differences between them of over 0.2 eV (0.87 on average) were 58% off, and 86% had the right sign. So rev-vdW-DF2 missed our pass mark (0.2 eV and 25%, with differences under 50% off and 85% right in sign). RPBE met it. Trends between faces are barely tested. No measured case had a halogen, a precursor or a large ligand, or was on Mo or a silicide.", "Against 9 binding energies of H, O and small molecules on Ru, Rh and Ir, derived from measurements, the mean absolute error was 0.33 eV (29% of the mean size) in rev-vdW-DF2, 0.49 (43%) in r²SCAN+rVV10, 0.33 (29%) in optB88-vdW and 0.29 (25%) in RPBE. In rev-vdW-DF2, all of them were too strong. RPBE's error is mostly that of NH₃ and two alkanes, which it binds too weakly or not at all. In rev-vdW-DF2, 7 differences between them of over 0.2 eV (0.61 on average) were 25% off, and 100% had the right sign. So rev-vdW-DF2 missed our pass mark (0.2 eV and 25%, with differences under 50% off and 85% right in sign). Trends between faces are barely tested. No measured case had a halogen, a precursor or a large ligand, or was on Mo or a compound."], "this_network": {"fragments": 74, "steps": {"with a saddle": 113, "left out for want of a value": 1}, "layers": 12, "left_out": ["CH3NH2* → CH3* + NH2*"]}, "how_steps_are_given": "Each functional's list is the reaction energy and the barrier (electronic, in eV), and log10 of the rate constant per second at 200, 300 and 400 °C. All are for the bare face, and count from reactants that lie apart, so crowding changes them. A rate is the constant times each reactant's coverage, and a landing's is for one site at its dose's pressure. The bonds and the prefactor are rev-vdW-DF2's, and the prefactor goes with the electronic barrier at 300 °C. The lists of fastest steps rank only scissions, chosen transfers and desorption, and not additions or most other reverse steps, which may be faster.", "cycle": {"simulation": "rev-vdW-DF2's at 400 °C", "outcome": "no growth of Co, with solid C favoured", "route": "A closed route for one unit of film, which doesn't run at any useful rate. It's pieced together from the commonest steps in any of that simulation's cycles, with a preference for taking up a co-reactant and for ordinary by-products.", "net": {"reaction": "Co(iPr-amd)2(g) + 7/18 (CH3)2NNH2(g) → Co(s) + 17/9 HiPr-amd(g) + 7/18 CH3NCH2(g) + 5/18 CH3CN(g) + 1/3 HCN(g)", "electronic energy, and free energy at 200, 300 and 400 °C with each gas at 1 bar, in eV": {"rev-vdW-DF2": [-0.71, -2.17, -2.45, -2.73], "r²SCAN+rVV10": [-0.05, -1.51, -1.79, -2.07], "optB88-vdW": [-0.54, -1.99, -2.28, -2.56], "RPBE": [-1.05, -2.5, -2.79, -3.07]}, "agreement": "The functionals agree on the sign at 300 °C, where they differ by up to 1.00 eV, or 43% of its mean size.", "by_other_methods": {"about": "Enthalpy at 298 K, partly from measurement. The gases and the solid's free atoms are in each method, in Gaussians, with rev-vdW-DF2's vibrations. The atoms condense by their elements' measured enthalpies of sublimation (CRC Handbook, 2000), and a compound forms from its elements in rev-vdW-DF2. It has no spin–orbit coupling, whose lowering of a heavy atom would put deposition further downhill. No rate or simulation uses it. Against the tabulated enthalpies of 12 reductions of gaseous halides and oxides by H₂, the mean absolute error was 0.46 eV (20% of the mean size) in ωB97M-V, 0.55 (23%) in ωB97M(2) and 0.35 (15%) in CCSD(T). So ωB97M-V missed our pass mark (0.5 eV and 15%). On the 26 reactions by which the slabs' methods were checked, the mean absolute error was 0.72 eV (21% of the mean size) in ωB97M-V, 0.85 (25%) in ωB97M(2) and 0.32 (9.4%) in CCSD(T). On the 3 that burn ligands, the mean absolute error was 1.68 eV (2.7% of the mean size) in ωB97M-V, 1.68 (2.7%) in ωB97M(2) and 0.32 (2.1%) in CCSD(T) (on the 1 that gave a value). No scored case had Rh or Ir. The double hybrid ωB97M(2) can break down on Ni and Co complexes: it gives 4.0 eV for Ni(CO)4 → Ni + 4 CO, over twice CCSD(T)'s 1.9. No scored case had Co.", "enthalpy_at_25_°C_eV": {"ωB97M-V": -0.36, "ωB97M(2)": -0.11}}}, "doses": [{"dose": "Co(iPr-amd)2", "sum": "Co(iPr-amd)2(g) → Co(s) + 17/9 HiPr-amd(g) + 8/9 C* + 2/9 N*", "steps": [{"step": "Co(iPr-amd)2(g) → Co(iPr-amd)2*", "rev-vdW-DF2": [-3.02, 0.0, 3.6, 3.6, 3.6], "r²SCAN+rVV10": [-3.11, 0.0, 3.6, 3.6, 3.6], "optB88-vdW": [-3.23, 0.0, 3.6, 3.6, 3.6], "RPBE": [1.28, 1.28, -18.5, -16.0, -14.3]}, {"step": "Co(iPr-amd)* → Co* + iPr-amd*", "rev-vdW-DF2": [0.1, 0.55, 6.9, 7.9, 8.6], "r²SCAN+rVV10": [0.1, 0.55, 6.8, 7.8, 8.5], "optB88-vdW": [0.12, 0.57, 6.7, 7.7, 8.4], "RPBE": [0.16, 0.85, 3.7, 5.3, 6.4], "bonds_at_the_saddle": "Co–N 2.61 Å", "log10_prefactor": 12.7}, {"step": "iPr-amd* → CH3CH(CH2)NC(CH3)NCH(CH3)CH3* + H*", "times": "1/9", "rev-vdW-DF2": [-0.18, 0.77, 5.5, 6.6, 7.4], "r²SCAN+rVV10": [-0.29, 0.87, 4.4, 5.7, 6.7], "optB88-vdW": [0.01, 0.94, 3.7, 5.1, 6.2], "RPBE": [0.35, 1.31, -0.3, 1.9, 3.4], "bonds_at_the_saddle": "C–H 1.58 Å", "log10_prefactor": 13.4}, {"step": "CH3CH(CH2)NC(CH3)NCH(CH3)CH3* → CH3CH(CH)NC(CH3)NCH(CH3)CH3* + H*", "times": "1/9", "rev-vdW-DF2": [-0.08, 0.54, 8.9, 9.7, 10.3], "r²SCAN+rVV10": [0.06, 0.83, 5.8, 7.2, 8.1], "optB88-vdW": [-0.08, 0.58, 8.4, 9.3, 10.0], "RPBE": [-0.18, 0.65, 7.7, 8.7, 9.5], "bonds_at_the_saddle": "C–H 1.70 Å", "log10_prefactor": 14.5}, {"step": "CH3CH(CH)NC(CH3)NCH(CH3)CH3* → CH3CH(CH)NC(CH3)NCH(CH2)CH3* + H*", "times": "1/9", "rev-vdW-DF2": [-0.06, 0.74, 6.5, 7.6, 8.4], "r²SCAN+rVV10": [-0.07, 0.92, 4.6, 6.0, 7.0], "optB88-vdW": [0.13, 0.82, 5.6, 6.9, 7.8], "RPBE": [0.39, 0.95, 4.2, 5.7, 6.8], "bonds_at_the_saddle": "C–H 1.57 Å", "log10_prefactor": 14.1}, {"step": "CH3CH(CH)NC(CH3)NCH(CH2)CH3* → CH3CH(CH)NC(CH3)NCH(CH)CH3* + H*", "times": "1/9", "rev-vdW-DF2": [-0.2, 0.56, 8.6, 9.4, 10.0], "r²SCAN+rVV10": [-0.4, 0.76, 6.4, 7.6, 8.5], "optB88-vdW": [-0.17, 0.52, 8.9, 9.7, 10.3], "RPBE": [-0.14, 0.48, 9.4, 10.1, 10.6], "bonds_at_the_saddle": "C–H 1.68 Å", "log10_prefactor": 14.3}, {"step": "CH3CH(CH)NC(CH3)NCH(CH)CH3* → CH3CH(C)NC(CH3)NCH(CH)CH3* + H*", "times": "1/9", "rev-vdW-DF2": [-0.09, 0.48, 9.0, 9.8, 10.3], "r²SCAN+rVV10": [0.47, 0.93, 4.2, 5.8, 6.9], "optB88-vdW": [-0.09, 0.5, 8.8, 9.6, 10.2], "RPBE": [-0.13, 0.51, 8.7, 9.5, 10.1], "bonds_at_the_saddle": "C–H 1.59 Å", "log10_prefactor": 14.0}, {"step": "CH3CH(C)NC(CH3)NCH(CH)CH3* → CH3CH(CH)NC(CH3)N* + CH3CHC*", "times": "1/9", "rev-vdW-DF2": [-0.54, 0.58, 7.8, 8.8, 9.5], "r²SCAN+rVV10": [-0.9, 0.26, 11.3, 11.6, 11.9], "optB88-vdW": [-0.5, 0.62, 7.4, 8.4, 9.2], "RPBE": [-0.53, 0.82, 5.2, 6.7, 7.7], "bonds_at_the_saddle": "C–N 2.01 Å", "log10_prefactor": 13.9}, {"step": "CH3CH(CH)NC(CH3)N* → CH3CH(C)NC(CH3)N* + H*", "times": "1/9", "rev-vdW-DF2": [-0.21, 0.53, 8.7, 9.5, 10.1], "r²SCAN+rVV10": [0.38, 0.8, 5.9, 7.2, 8.1], "optB88-vdW": [-0.24, 0.57, 8.3, 9.2, 9.8], "RPBE": [-0.41, 0.62, 7.7, 8.7, 9.4], "bonds_at_the_saddle": "C–H 1.69 Å", "log10_prefactor": 14.2}, {"step": "CH3CH(C)NC(CH3)N* → CH3C(N)N* + CH3CHC*", "times": "1/9", "rev-vdW-DF2": [-0.18, 0.75, 6.0, 7.3, 8.2], "r²SCAN+rVV10": [-0.38, 0.47, 8.9, 9.7, 10.2], "optB88-vdW": [-0.1, 0.81, 5.3, 6.7, 7.7], "RPBE": [0.06, 1.08, 2.4, 4.3, 5.7], "bonds_at_the_saddle": "C–N 2.04 Å", "log10_prefactor": 13.8}, {"step": "CH3C(N)N* → CH3CN* + N*", "times": "1/9", "rev-vdW-DF2": [-0.34, 0.81, 5.2, 6.7, 7.7], "r²SCAN+rVV10": [-0.01, 1.06, 2.5, 4.4, 5.8], "optB88-vdW": [-0.33, 0.78, 5.4, 6.8, 7.8], "RPBE": [-0.22, 0.84, 4.9, 6.4, 7.5], "bonds_at_the_saddle": "C–N 1.96 Å", "log10_prefactor": 13.7}, {"step": "CH3CHC* → CH2CHC* + H*", "times": "2/9", "rev-vdW-DF2": [-0.06, 0.84, 5.1, 6.4, 7.4], "r²SCAN+rVV10": [-0.16, 0.99, 3.6, 5.1, 6.3], "optB88-vdW": [0.1, 0.95, 4.1, 5.5, 6.6], "RPBE": [0.33, 1.13, 2.0, 3.9, 5.2], "bonds_at_the_saddle": "C–H 1.57 Å", "log10_prefactor": 13.9}, {"step": "CH2CHC* → CHCHC* + H*", "times": "2/9", "rev-vdW-DF2": [-0.05, 0.45, 9.6, 10.2, 10.7], "r²SCAN+rVV10": [0.1, 0.67, 7.3, 8.3, 9.1], "optB88-vdW": [-0.01, 0.5, 9.0, 9.8, 10.3], "RPBE": [0.05, 0.56, 8.4, 9.3, 9.9], "bonds_at_the_saddle": "C–H 1.66 Å", "log10_prefactor": 14.2}, {"step": "CH3CN* → CH2CN* + H*", "times": "1/9", "rev-vdW-DF2": [0.39, 0.87, 5.1, 6.4, 7.4], "r²SCAN+rVV10": [0.44, 1.07, 2.9, 4.7, 5.9], "optB88-vdW": [0.45, 0.96, 4.0, 5.6, 6.7], "RPBE": [0.56, 1.07, 2.9, 4.6, 5.9], "bonds_at_the_saddle": "C–H 1.60 Å", "log10_prefactor": 14.0}, {"step": "CH2CN* → CHCN* + H*", "times": "1/9", "rev-vdW-DF2": [0.15, 0.84, 5.3, 6.6, 7.6], "r²SCAN+rVV10": [0.02, 0.94, 4.2, 5.8, 6.8], "optB88-vdW": [0.22, 0.9, 4.6, 6.1, 7.1], "RPBE": [0.3, 0.96, 4.0, 5.6, 6.7], "bonds_at_the_saddle": "C–H 1.59 Å", "log10_prefactor": 14.0}, {"step": "CHCHC* → CHC* + CH*", "times": "2/9", "rev-vdW-DF2": [-0.07, 0.83, 4.9, 6.4, 7.4], "r²SCAN+rVV10": [-0.01, 0.93, 3.8, 5.5, 6.6], "optB88-vdW": [-0.05, 0.88, 4.4, 5.9, 7.1], "RPBE": [-0.01, 0.91, 4.1, 5.7, 6.8], "bonds_at_the_saddle": "C–C 2.00 Å", "log10_prefactor": 13.7}, {"step": "CHCN* → CN* + CH*", "times": "1/9", "rev-vdW-DF2": [-0.37, 0.61, 6.1, 7.2, 8.0], "r²SCAN+rVV10": [-0.04, 0.8, 4.1, 5.6, 6.6], "optB88-vdW": [-0.41, 0.58, 6.4, 7.5, 8.2], "RPBE": [-0.31, 0.67, 5.5, 6.7, 7.6], "bonds_at_the_saddle": "C–C 2.24 Å", "log10_prefactor": 12.6}, {"step": "CHC* → C2* + H*", "times": "2/9", "rev-vdW-DF2": [0.48, 1.22, 1.7, 3.8, 5.3], "r²SCAN+rVV10": [0.34, 1.28, 1.1, 3.3, 4.9], "optB88-vdW": [0.49, 1.25, 1.4, 3.5, 5.1], "RPBE": [0.53, 1.31, 0.8, 3.1, 4.7], "bonds_at_the_saddle": "C–H 1.69 Å", "log10_prefactor": 14.6}, {"step": "C2* → 2 C*", "times": "2/9", "rev-vdW-DF2": [0.29, 1.45, -2.0, 0.7, 2.5], "r²SCAN+rVV10": [1.29, 2.15, -9.4, -5.5, -2.7], "optB88-vdW": [0.31, 1.49, -2.4, 0.3, 2.2], "RPBE": [0.58, 1.64, -4.0, -1.0, 1.1], "bonds_at_the_saddle": "C–C 1.90 Å", "log10_prefactor": 13.4}, {"step": "CN* → C* + N*", "times": "1/9", "rev-vdW-DF2": [0.22, 1.84, -6.4, -3.0, -0.7], "r²SCAN+rVV10": [1.23, 2.4, -12.3, -7.9, -4.8], "optB88-vdW": [0.25, 1.89, -6.8, -3.4, -1.0], "RPBE": [0.56, 2.03, -8.4, -4.7, -2.1], "bonds_at_the_saddle": "C–N 1.82 Å", "log10_prefactor": 13.2}, {"step": "CH* → C* + H*", "times": "1/3", "rev-vdW-DF2": [0.28, 1.03, 3.3, 5.1, 6.3], "r²SCAN+rVV10": [0.4, 1.22, 1.3, 3.4, 4.9], "optB88-vdW": [0.33, 1.09, 2.7, 4.5, 5.9], "RPBE": [0.44, 1.2, 1.6, 3.6, 5.1], "bonds_at_the_saddle": "C–H 1.66 Å", "log10_prefactor": 14.2}, {"step": "Co(iPr-amd)2* + H* → Co(iPr-amd)* + HiPr-amd*", "note": "Its top is the highest of several saddles.", "rev-vdW-DF2": [-0.19, 0.98, 4.2, 6.0, 7.2], "r²SCAN+rVV10": [0.05, 1.07, 3.2, 5.2, 6.5], "optB88-vdW": [-0.04, 0.98, 4.2, 6.0, 7.2], "RPBE": [-0.2, 0.74, 6.7, 8.0, 9.0], "bonds_at_the_saddle": "Co–N 3.71 Å, N–H 1.45 Å", "log10_prefactor": 14.6}, {"step": "iPr-amd* + H* → HiPr-amd*", "times": "8/9", "rev-vdW-DF2": [0.37, 1.13, 1.5, 3.5, 4.9], "r²SCAN+rVV10": [0.67, 1.19, 0.8, 3.0, 4.5], "optB88-vdW": [0.38, 1.16, 1.1, 3.2, 4.6], "RPBE": [0.56, 1.21, 0.5, 2.7, 4.3], "bonds_at_the_saddle": "N–H 1.38 Å", "log10_prefactor": 13.4}, {"step": "HiPr-amd* → HiPr-amd(g)", "times": "17/9", "rev-vdW-DF2": [1.5, 1.5, 5.0, 7.7, 9.6], "r²SCAN+rVV10": [1.58, 1.58, 4.1, 7.0, 9.0], "optB88-vdW": [1.56, 1.56, 4.3, 7.1, 9.1], "RPBE": [-1.0, 0.0, 13.0, 13.1, 13.1], "log10_prefactor": 20.8}, {"step": "Co* → Co(s)", "reaction_energy_eV": {"rev-vdW-DF2": -1.03, "r²SCAN+rVV10": -0.95, "optB88-vdW": -0.98, "RPBE": -0.94}}]}, {"dose": "(CH3)2NNH2", "sum": "7/18 (CH3)2NNH2(g) + 8/9 C* + 2/9 N* → 7/18 CH3NCH2(g) + 5/18 CH3CN(g) + 1/3 HCN(g)", "steps": [{"step": "(CH3)2NNH2(g) → (CH3)2NNH2*", "times": "7/18", "rev-vdW-DF2": [-1.32, 0.0, 5.0, 5.0, 4.9], "r²SCAN+rVV10": [-1.51, 0.0, 5.0, 5.0, 4.9], "optB88-vdW": [-1.35, 0.0, 5.0, 5.0, 4.9], "RPBE": [-0.09, 0.0, 0.5, 0.5, 0.6]}, {"step": "(CH3)2NNH2* → CH3N(CH2)NH2* + H*", "times": "7/18", "rev-vdW-DF2": [-0.16, 0.79, 5.8, 7.0, 7.9], "r²SCAN+rVV10": [-0.15, 0.89, 4.7, 6.1, 7.1], "optB88-vdW": [-0.04, 0.89, 4.7, 6.1, 7.1], "RPBE": [0.13, 1.0, 3.5, 5.2, 6.3], "bonds_at_the_saddle": "C–H 1.50 Å", "log10_prefactor": 13.9}, {"step": "CH3N(CH2)NH2* → CH3N(CH)NH2* + H*", "times": "7/18", "rev-vdW-DF2": [-0.12, 0.51, 9.1, 9.9, 10.4], "r²SCAN+rVV10": [-0.09, 0.59, 8.3, 9.2, 9.8], "optB88-vdW": [-0.04, 0.6, 8.2, 9.1, 9.7], "RPBE": [-0.02, 0.61, 8.1, 9.0, 9.7], "bonds_at_the_saddle": "C–H 1.63 Å", "log10_prefactor": 14.3}, {"step": "CH3N(CH)NH2* → CH3NCH* + NH2*", "times": "7/18", "rev-vdW-DF2": [-1.55, 0.43, 9.4, 10.1, 10.6], "r²SCAN+rVV10": [-1.66, 0.62, 7.4, 8.4, 9.2], "optB88-vdW": [-1.62, 0.34, 10.3, 10.8, 11.2], "RPBE": [-1.59, 0.4, 9.7, 10.4, 10.9], "bonds_at_the_saddle": "N–N 1.87 Å", "log10_prefactor": 13.9}, {"step": "NH2* → NH* + H*", "times": "7/18", "rev-vdW-DF2": [-0.47, 0.68, 7.5, 8.5, 9.1], "r²SCAN+rVV10": [-0.31, 0.76, 6.7, 7.8, 8.5], "optB88-vdW": [-0.42, 0.76, 6.6, 7.7, 8.5], "RPBE": [-0.29, 0.81, 6.1, 7.3, 8.1], "bonds_at_the_saddle": "N–H 1.35 Å", "log10_prefactor": 14.4}, {"step": "NH* → H* + N*", "times": "7/18", "rev-vdW-DF2": [0.06, 1.19, 2.1, 4.1, 5.5], "r²SCAN+rVV10": [0.38, 1.5, -1.3, 1.3, 3.1], "optB88-vdW": [0.1, 1.23, 1.6, 3.6, 5.1], "RPBE": [0.2, 1.3, 0.8, 3.0, 4.6], "bonds_at_the_saddle": "N–H 1.49 Å", "log10_prefactor": 14.5}, {"step": "CH3NCH* + H* → CH3NCH2*", "times": "7/18", "rev-vdW-DF2": [0.39, 0.57, 6.9, 8.0, 8.8], "r²SCAN+rVV10": [0.3, 0.55, 7.1, 8.1, 8.9], "optB88-vdW": [0.38, 0.58, 6.7, 7.9, 8.6], "RPBE": [0.37, 0.58, 6.8, 7.9, 8.7], "bonds_at_the_saddle": "C–H 1.52 Å", "log10_prefactor": 13.0}, {"step": "CH3NCH2* → CH3NCH2(g)", "times": "7/18", "rev-vdW-DF2": [1.5, 1.5, 2.2, 4.9, 6.8], "r²SCAN+rVV10": [1.68, 1.68, 0.2, 3.3, 5.4], "optB88-vdW": [1.4, 1.4, 3.3, 5.8, 7.5], "RPBE": [0.33, 0.33, 13.0, 13.1, 13.1], "log10_prefactor": 18.0}, {"step": "C* + H* → CH*", "times": "5/18", "rev-vdW-DF2": [-0.28, 0.75, 5.6, 7.0, 8.0], "r²SCAN+rVV10": [-0.4, 0.82, 4.9, 6.4, 7.5], "optB88-vdW": [-0.33, 0.76, 5.5, 7.0, 8.0], "RPBE": [-0.44, 0.75, 5.6, 7.0, 8.0], "bonds_at_the_saddle": "C–H 1.66 Å", "log10_prefactor": 13.7}, {"step": "C* + N* → CN*", "times": "11/18", "rev-vdW-DF2": [-0.22, 1.63, -3.7, -0.7, 1.4], "r²SCAN+rVV10": [-1.23, 1.17, 1.2, 3.4, 4.9], "optB88-vdW": [-0.25, 1.64, -3.8, -0.8, 1.4], "RPBE": [-0.56, 1.47, -2.0, 0.7, 2.6], "bonds_at_the_saddle": "C–N 1.82 Å", "log10_prefactor": 13.6}, {"step": "CN* + CH* → CHCN*", "times": "5/18", "rev-vdW-DF2": [0.37, 0.98, 2.3, 4.1, 5.4], "r²SCAN+rVV10": [0.04, 0.84, 3.8, 5.3, 6.5], "optB88-vdW": [0.41, 0.99, 2.1, 4.0, 5.3], "RPBE": [0.31, 0.98, 2.3, 4.1, 5.4], "bonds_at_the_saddle": "C–C 2.24 Å", "log10_prefactor": 12.7}, {"step": "CHCN* + H* → CH2CN*", "times": "5/18", "rev-vdW-DF2": [-0.15, 0.69, 5.7, 7.0, 7.9], "r²SCAN+rVV10": [-0.02, 0.92, 3.2, 5.0, 6.2], "optB88-vdW": [-0.22, 0.67, 5.9, 7.1, 8.0], "RPBE": [-0.3, 0.65, 6.1, 7.3, 8.2], "bonds_at_the_saddle": "C–H 1.59 Å", "log10_prefactor": 13.1}, {"step": "CH2CN* + H* → CH3CN*", "times": "5/18", "rev-vdW-DF2": [-0.39, 0.48, 7.7, 8.6, 9.3], "r²SCAN+rVV10": [-0.44, 0.63, 6.1, 7.3, 8.1], "optB88-vdW": [-0.45, 0.51, 7.4, 8.3, 9.0], "RPBE": [-0.56, 0.51, 7.4, 8.4, 9.0], "bonds_at_the_saddle": "C–H 1.60 Å", "log10_prefactor": 12.8}, {"step": "CH3CN* → CH3CN(g)", "times": "5/18", "rev-vdW-DF2": [1.78, 1.78, -1.6, 1.6, 3.8], "r²SCAN+rVV10": [1.96, 1.96, -3.4, 0.1, 2.5], "optB88-vdW": [1.65, 1.65, -0.2, 2.8, 4.8], "RPBE": [0.71, 0.71, 9.9, 11.1, 11.9], "log10_prefactor": 17.3}, {"step": "CN* + H* → HCN*", "times": "1/3", "rev-vdW-DF2": [-0.03, 0.89, 4.2, 5.9, 7.0], "r²SCAN+rVV10": [0.04, 1.07, 2.4, 4.3, 5.7], "optB88-vdW": [-0.03, 0.91, 4.0, 5.7, 6.9], "RPBE": [-0.04, 0.91, 4.0, 5.7, 6.9], "bonds_at_the_saddle": "C–H 1.60 Å", "log10_prefactor": 13.7}, {"step": "HCN* → HCN(g)", "times": "1/3", "rev-vdW-DF2": [1.91, 1.91, -3.1, 0.4, 2.8], "r²SCAN+rVV10": [2.08, 2.08, -4.9, -1.1, 1.5], "optB88-vdW": [1.76, 1.76, -1.4, 1.7, 3.9], "RPBE": [1.01, 1.01, 6.5, 8.3, 9.5], "log10_prefactor": 17.2}]}]}, "competing_reactions": {"fastest_steps_of_each_reactant_and_ligand": {"Co(iPr-amd)2*": [{"step": "Co(iPr-amd)2* → Co(iPr-amd)* + iPr-amd*", "note": "Its top is the highest of several saddles.", "rev-vdW-DF2": [-0.56, 0.71, 5.1, 6.4, 7.3], "r²SCAN+rVV10": [-0.61, 0.5, 7.5, 8.3, 8.9], "optB88-vdW": [-0.42, 0.79, 4.3, 5.7, 6.7], "RPBE": [-0.76, 1.03, 1.7, 3.6, 4.9], "bonds_at_the_saddle": "Co–N 2.87 Å", "log10_prefactor": 12.7}, {"step": "Co(iPr-amd)2* + H* → Co(iPr-amd)* + HiPr-amd*", "values": "as above"}, {"step": "Co(iPr-amd)2* → Co(CH3CH(CH2)NC(CH3)NCH(CH3)CH3)(iPr-amd)* + H*", "rev-vdW-DF2": [-0.93, 0.87, 2.9, 4.3, 5.2], "r²SCAN+rVV10": [-0.93, 1.16, -0.2, 1.7, 3.1], "optB88-vdW": [-0.76, 1.03, 1.1, 2.8, 4.0], "RPBE": [-0.38, 1.54, -4.3, -1.6, 0.2], "bonds_at_the_saddle": "C–H 1.52 Å", "log10_prefactor": 11.9}, {"step": "Co(iPr-amd)2* → Co(iPr-amd)2(g)", "rev-vdW-DF2": [3.02, 3.02, -10.8, -5.1, -1.2], "r²SCAN+rVV10": [3.11, 3.11, -11.7, -5.9, -1.8], "optB88-vdW": [3.23, 3.23, -12.9, -6.9, -2.7], "RPBE": [-1.28, 0.0, 13.0, 13.1, 13.1], "log10_prefactor": 21.4}], "(CH3)2NNH2*": [{"step": "(CH3)2NNH2* → CH3N(CH2)NH2* + H*", "values": "as above"}, {"step": "(CH3)2NNH2* → (CH3)2NNH2(g)", "rev-vdW-DF2": [1.32, 1.32, 4.5, 6.8, 8.3], "r²SCAN+rVV10": [1.51, 1.51, 2.5, 5.1, 6.9], "optB88-vdW": [1.35, 1.35, 4.2, 6.5, 8.1], "RPBE": [0.09, 0.09, 13.0, 13.1, 13.1], "log10_prefactor": 18.3}], "iPr-amd*": [{"step": "iPr-amd* → CH3CH(CH2)NC(CH3)NCH(CH3)CH3* + H*", "values": "as above"}]}, "the_precursor_alone": {"about": "One dose and purge of the precursor on the clean face at 400 °C, in rev-vdW-DF2's simulation.", "gases_given_off_less_taken_up_per_nm2": {"H2(g)": 14, "HCN(g)": 3.7, "Co(iPr-amd)2(g)": -0.97, "CH3CN(g)": 0.11, "HiPr-amd(g)": 0.014}, "left_on_each_nm2": {"C*": 11, "C2*": 0.18, "CN*": 0.071}, "one_of_its_routes": "Co(iPr-amd)2(g) → Co(s) + 4 HCN(g) + 15 H2(g) + 12 C*", "steps": [{"step": "Co(iPr-amd)2(g) → Co(iPr-amd)2*", "values": "as above"}, {"step": "Co(iPr-amd)2* → Co(iPr-amd)* + iPr-amd*", "values": "as above"}, {"step": "Co(iPr-amd)* → Co* + iPr-amd*", "values": "as above"}, {"step": "iPr-amd* → CH3CH(CH2)NC(CH3)NCH(CH3)CH3* + H*", "times": "2", "values": "as above"}, {"step": "CH3CH(CH2)NC(CH3)NCH(CH3)CH3* → CH3CH(CH)NC(CH3)NCH(CH3)CH3* + H*", "times": "2", "values": "as above"}, {"step": "CH3CH(CH)NC(CH3)NCH(CH3)CH3* → CH3CH(CH)NC(CH3)NCH(CH2)CH3* + H*", "times": "2", "values": "as above"}, {"step": "CH3CH(CH)NC(CH3)NCH(CH2)CH3* → CH3CH(CH)NC(CH3)NCH(CH)CH3* + H*", "times": "2", "values": "as above"}, {"step": "CH3CH(CH)NC(CH3)NCH(CH)CH3* → CH3CH(C)NC(CH3)NCH(CH)CH3* + H*", "times": "2", "values": "as above"}, {"step": "CH3CH(C)NC(CH3)NCH(CH)CH3* → CH3CH(CH)NC(CH3)N* + CH3CHC*", "times": "2", "values": "as above"}, {"step": "CH3CH(CH)NC(CH3)N* → CH3CH(C)NC(CH3)N* + H*", "times": "2", "values": "as above"}, {"step": "CH3CH(C)NC(CH3)N* → CH3C(N)N* + CH3CHC*", "times": "2", "values": "as above"}, {"step": "CH3C(N)N* → CH3CN* + N*", "times": "2", "values": "as above"}, {"step": "CH3CHC* → CH2CHC* + H*", "times": "4", "values": "as above"}, {"step": "CH2CHC* → CHCHC* + H*", "times": "4", "values": "as above"}, {"step": "CH3CN* → CH2CN* + H*", "times": "2", "values": "as above"}, {"step": "CH2CN* → CHCN* + H*", "times": "2", "values": "as above"}, {"step": "CHCHC* → CHC* + CH*", "times": "4", "values": "as above"}, {"step": "CHCN* → CN* + CH*", "times": "2", "values": "as above"}, {"step": "CHC* → CH* + C*", "times": "4", "rev-vdW-DF2": [0.49, 1.36, -1.0, 1.4, 3.2], "r²SCAN+rVV10": [1.23, 1.84, -6.2, -2.9, -0.5], "optB88-vdW": [0.47, 1.36, -1.1, 1.3, 3.1], "RPBE": [0.66, 1.48, -2.4, 0.3, 2.2], "bonds_at_the_saddle": "C–C 1.91 Å", "log10_prefactor": 13.3}, {"step": "CH* → C* + H*", "times": "8", "values": "as above"}, {"step": "CN* + H* → HCN*", "times": "2", "values": "as above"}, {"step": "CH* + N* → HCN*", "times": "2", "rev-vdW-DF2": [0.03, 1.24, -0.1, 2.2, 3.9], "r²SCAN+rVV10": [-0.79, 0.91, 3.4, 5.1, 6.3], "optB88-vdW": [0.06, 1.26, -0.3, 2.0, 3.7], "RPBE": [-0.16, 1.16, 0.8, 3.0, 4.5], "bonds_at_the_saddle": "C–N 1.89 Å", "log10_prefactor": 13.1}, {"step": "HCN* → HCN(g)", "times": "4", "values": "as above"}, {"step": "2 H* → H2*, with no saddle by assumption", "times": "15", "note": "Many starts of H2* fell apart as they relaxed on the learned potential PET-MAD, so the simulation lets it split and rejoin with no saddle, beside any path that has one. DFT didn't test that.", "reaction_energy_eV": {"rev-vdW-DF2": 0.81, "r²SCAN+rVV10": 0.94, "optB88-vdW": 0.78, "RPBE": 0.78}}, {"step": "H2* → H2(g)", "times": "15", "rev-vdW-DF2": [0.29, 0.29, 11.6, 12.0, 12.3], "r²SCAN+rVV10": [0.34, 0.34, 11.0, 11.6, 11.9], "optB88-vdW": [0.22, 0.22, 12.4, 12.7, 12.9], "RPBE": [0.02, 0.02, 13.0, 13.1, 13.1], "log10_prefactor": 14.6}, {"step": "Co* → Co(s)", "values": "as above"}]}, "by_thermodynamics": {"about": "Each reactant's most favourable overall reaction by itself or with the film, whatever its rate, among the calculated solids and this network's gases, by rev-vdW-DF2's free energy at 300 °C.", "Co(iPr-amd)2": {"reaction": "Co(iPr-amd)2(g) → Co(s) + 15/2 C(s) + 2 N2(g) + 17/2 CH4(g)", "electronic energy, and free energy at 200, 300 and 400 °C with each gas at 1 bar, in eV": {"rev-vdW-DF2": [-4.5, -11.55, -12.83, -14.09], "r²SCAN+rVV10": [-3.9, -10.94, -12.23, -13.49], "optB88-vdW": [-4.57, -11.61, -12.9, -14.16], "RPBE": [-5.61, -12.66, -13.94, -15.2]}, "agreement": "The functionals agree on the sign at 300 °C, where they differ by up to 1.71 eV, or 13% of its mean size."}, "(CH3)2NNH2": {"reaction": "(CH3)2NNH2(g) → N2(g) + 2 CH4(g)", "electronic energy, and free energy at 200, 300 and 400 °C with each gas at 1 bar, in eV": {"rev-vdW-DF2": [-1.71, -3.26, -3.54, -3.81], "r²SCAN+rVV10": [-1.76, -3.32, -3.59, -3.87], "optB88-vdW": [-1.83, -3.38, -3.66, -3.94], "RPBE": [-2.3, -3.86, -4.13, -4.41]}, "agreement": "The functionals agree on the sign at 300 °C, where they differ by up to 0.59 eV, or 16% of its mean size."}}, "decomposition_in_the_gas": {"method": "Single points in Gaussian bases in our DFT code, on PBE0-D3(BJ) structures, for the single steps that a search with the learned potential OrbMol-v2 found likeliest. Saddles have transition-state theory's rates, and bonds that break without one a ceiling, from rejoining at every collision. The rates are for 10 Pa of the vapour in 100 Pa of N2, and are forward ones alone, so less is lost where the products rejoin. Surfaces, chains and routes of several steps aren't counted, and can be far faster. Against 5 measured rates of silanes' and aluminium alkyls' eliminations at high pressure, the rates were off by a mean factor of 18.1 in ωB97M-V, 19.8 in PBE0-D3(BJ) and 86.0 in r²SCAN-D4. As free-energy barriers, in ωB97M-V, 8 differences between them of over 0.2 eV (0.68 on average) were 29% off, and 100% had the right sign. So ωB97M-V missed our pass mark (tenfold, with differences under 50% off and 85% right in sign). No transition metal's rate was checked, nor the slowing at low pressure. These rates aren't in the simulation.", "Co(iPr-amd)2": {"fastest_at_400_°C": "Co(iPr-amd)2 → CoH(iPr-amd) + CH3CH(CH3)NC(CH3)NC(CH3)CH3", "log10 of the calculated channels' forward rate per second at 200, 300 and 400 °C": {"ωB97M-V": [-5.5, -2.3, 0.0], "PBE0-D3(BJ)": [-6.2, -1.9, 0.3], "r²SCAN-D4": [-5.7, -0.9, 1.3], "ωB97M(2)": [-6.5, -2.5, -0.1]}}, "(CH3)2NNH2": {"fastest_at_400_°C": "(CH3)2NNH2 → N(CH3)2 + NH2", "log10 of a ceiling on the calculated channels' forward rate per second at 200, 300 and 400 °C": {"ωB97M-V": [-9.6, -4.9, -1.7], "PBE0-D3(BJ)": [-8.5, -4.0, -1.1], "r²SCAN-D4": [-6.3, -2.5, 0.1], "ωB97M(2)": [-10.2, -5.3, -2.0], "CCSD(T)": [-9.4, -4.7, -1.6]}}}}, "simulated_growth": {"about": "Simulated every 25 °C. Growth is the metal's atoms a nm² in the last cycle, and counts from 0.15. It's unlimited, as in chemical vapour deposition, if it's over 30 or if a dose of the precursor by itself still deposits over a quarter as much after 200 to 1,900 s of it, on the shared steps, which lack any traps or routes that this cycle's add. That deposit may then still be changing, by tenfold or more. What one reactant deposits otherwise is named at about that share, and etching is a net loss of the metal. Such rates assume an endless supply of gas. Self-limited growth needn't be saturated, since the cycle may clear the residues that stop a reactant by itself. A window is where growth is self-limited, the metal's share of the deposit is within 9 at.% of the film's, the precursor doesn't go on depositing with its residues, and no foreign solid is named. One is named only if it's favoured at the end of every dose (in unlimited growth, of the precursor's), among the elements and the incomplete set of compounds, nearly all binary, that were calculated. The face also has to hold over one atom a nm² of each of its foreign elements, even if only in whole ligands, so a solid may be favoured within a window too. Of several, the one that gains most for each of its atoms is named, though another may be more stable. All four functionals put every checked deposition from a halide, a carbonyl or RuO4 too far uphill, by about half of its enthalpy's mean size, so a lack of growth, or etching, may be false even where they agree.", "doubt": "As the precursor lands, a ligand already lets go of much of its hold on the metal, so its binding includes that, and its first barriers aren't those of the whole molecule. Whether a search finds such a form is partly chance, and can make similar precursors' binding differ by over 2 eV. The precursor's carbon has no sink in the model's main runs, so any that stays shuts the face, and limits the growth by assumption. A lack of deposition by the precursor alone, or a window's upper end, is therefore no sign that it's stable. In the other limit, if its carbon can also become graphite with no barrier, which may be too easy, the precursor alone first goes on depositing at 375 °C in rev-vdW-DF2. Only bare C atoms and chains become graphite, so any other fragments can jam the face, and delay that by over 100 K. Each functional takes free Co(iPr-amd)2 at its own lowest spin, with 1 unpaired electron in rev-vdW-DF2, but 3 in r²SCAN+rVV10 and 3 in RPBE. On the face they all began from rev-vdW-DF2's spin, so one that favours another may bind it too weakly, by up to several tenths of an eV. Near or below the simulated amounts of C*, DFT's layers rebuild the face or react, so their saturation is unsure, and a real face may go on reacting.", "rev-vdW-DF2": {"outcomes": {"50 to 650 °C": "no growth of Co, with solid C favoured"}, "°C": [100, 150, 200, 250, 300, 350, 400], "Co in a cycle": [0, 0, 0, 0, 0, 0, 0], "Co from the precursor alone, with no sink for its carbon": [0, 0, 0, 0, 0, 0, 0], "Co from the precursor alone, if its residues can form solids, and its carbon graphite, with no barrier": [0.0096, 0, 0, 0, 0.016, 0.1, 0.6], "C left in broken ligands by its first dose": [10, 9.6, 8.4, 8.7, 10, 12], "at_400_°C_where_the_cycles_give_no_growth": {"left_on_each_nm2": {"N*": 1.1}}}, "r²SCAN+rVV10": {"outcomes": {"50 to 75 °C": "no growth of Co, with solid C favoured", "100 to 125 °C": "no growth of Co, with solid CoN (which is unstable to its elements at 300 °C, and so stands for an impure film) favoured", "150 to 650 °C": "no growth of Co, with solid C favoured"}, "°C": [100, 150, 200, 250, 300, 350, 400], "Co in a cycle": [0, 0, 0.018, 0.11, 0, 0, 0], "Co from the precursor alone, with no sink for its carbon": [0, 0, 0, 0, 0, 0, 0], "Co from the precursor alone, if its residues can form solids, and its carbon graphite, with no barrier": [0, 0.03, 0.31, 2.1, 6.9, 28, 120], "C left in broken ligands by its first dose": [10, 8.7, 6.2, 7.0, 8.8, 9.4, 9.5], "at_400_°C_where_the_cycles_give_no_growth": {"left_on_each_nm2": {"C2*": 4.5, "C*": 0.77}}}, "optB88-vdW": {"outcomes": {"50 to 650 °C": "no growth of Co, with solid C favoured"}, "°C": [100, 150, 200, 250, 300, 350, 400], "Co in a cycle": [0, 0, 0, 0, 0, 0, 0], "Co from the precursor alone, with no sink for its carbon": [0, 0, 0, 0, 0, 0, 0], "Co from the precursor alone, if its residues can form solids, and its carbon graphite, with no barrier": [0.018, 0.026, 0.0083, 0, 0.018, 0.12, 0.72], "C left in broken ligands by its first dose": [10, 9.6, 9.4, 9.1, 8.8, 10, 12], "at_400_°C_where_the_cycles_give_no_growth": {"left_on_each_nm2": {"N*": 1.4, "C2*": 0.15}, "most_limiting_step": "The face is still slowly filling with C, of which the doses remove less than they bring."}}, "RPBE": {"outcomes": {"50 to 650 °C": "no growth of Co"}, "°C": [100, 150, 200, 250, 300, 350, 400], "Co in a cycle": [0, 0, 0, 0, 0, 0, 0], "Co from the precursor alone, with no sink for its carbon": [0, 0, 0, 0, 0, 0, 0], "Co from the precursor alone, if its residues can form solids, and its carbon graphite, with no barrier": [0, 0, 0, 0, 0, 0, 0], "C left in broken ligands by its first dose": [0, 0, 0, 0, 0, 0, 0], "at_400_°C_where_the_cycles_give_no_growth": {"left_on_each_nm2": {}}}, "rev-vdW-DF2, if every adsorbate crowds every other": {"50 to 650 °C": "no growth of Co, with solid C favoured"}}, "one_simulated_cycle": {"about": "Cycle 100 of rev-vdW-DF2's simulation at 400 °C, on each nm². Only the largest amounts are given.", "doses": [{"dose": "Co(iPr-amd)2", "gases_given_off_less_taken_up": {}, "left_after_its_purge": {"C*": 14, "N*": 1.1}}, {"dose": "(CH3)2NNH2", "gases_given_off_less_taken_up": {"H2(g)": 0.34, "HCN(g)": 0.23, "(CH3)2NNH2(g)": -0.12}, "left_after_its_purge": {"C*": 14, "N*": 1.1}}]}, "simulated_window_up_to_400_°C": {"rev-vdW-DF2": "none", "r²SCAN+rVV10": "none", "optB88-vdW": "none", "RPBE": "none", "agreement": "No functional has one.", "rev-vdW-DF2, if every adsorbate crowds every other": "none", "rev-vdW-DF2, if the steps whose tops weren't found have no barrier": "none"}}